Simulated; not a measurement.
{"property": "adsorption energy", "adsorbate": "ClF3", "adsorbate_name": "chlorine trifluoride", "adsorbate_formula": "ClF3", "surface": "bare Mo(110)", "series": ["Adsorption of fluorinating gases on bare Mo(110), changing the gas", "Adsorption of the compounds MF3 on bare Mo(110), changing the central atom M", "Adsorption of ClF3 on the close-packed faces of bare metals, changing the metal", "Adsorption of ClF3 on the metals, nitrides and oxides that meet in selective deposition, changing the surface"], "definition": "The energy of the slab with one adsorbate, less those of the relaxed clean slab and the free adsorbate, so that a negative one means binding. It has no zero-point, thermal or spin–orbit term.", "method": "Plane-wave PAW DFT, with a dipole correction and Gaussian smearing of 0.2 eV, extrapolated to none. r²SCAN+rVV10 relaxed the slabs at a cutoff of 570 eV with a Γ-centred 3×3 mesh. rev-vdW-DF2 and vdW-DF2 each relaxed the lowest structure and its references again, with no search of its own (so a looser form may be lower in it) and with the slab scaled to its own lattice, at 510 eV (570 for vdW-DF2). The free adsorbate is in a box, at Γ with 0.01 eV of smearing. The DFT code's cutoffs are the middle of a smooth edge, and its single points have its search for lower electronic states. The slab's runs have no spin.", "slab": "The slab was cut from the bulk crystal, with 4 atomic layers. The lowest 2 are held at the bulk's places. Its cell has 64 Mo, and one adsorbate on one side, which is 0.89 per nm².", "search": "The learned potential PET-MAD with D3 and another learned potential proposed poses from 208 starts and 48 further moves. DFT took a few steps in 6 trials, and went on to relax 5. The search was for the whole molecule, and didn't look for its reactions, whose products may lie much lower. Starts were put in contact, so a barrier may lie between the gas and a structure here.", "known_errors": "Against 21 measured energies of atoms, CH₃, CO and NO on late transition metals, most at a higher coverage than ours, r²SCAN+rVV10 failed our check. It missed them by 0.55 eV on average (23% of their mean), always binding too strongly, and changes between like cases by 0.14 eV (38%). The other methods' errors in the energies were 20% in rev-vdW-DF2, 8% in vdW-DF2 and 8% in RPBE. For CO and NO alone r²SCAN+rVV10's error was 51%, and it put CO on another site on 4 of 5 metals where it is measured on top. None of those adsorbates had Cl or F. Against the RPA on its own structures, on Cu, Ru, Mo and TiN, r²SCAN+rVV10 bound molecules more strongly by 0.42 eV on average (44%, in 38 cases), and atoms and radicals by 0.45 eV (12%, in 17). rev-vdW-DF2 did so by 21% and 13%. In 70 random cases, two searches that were at least as thorough as this one differed by over 0.05 eV in five (by up to 1.2 eV, or about 50%), and in a sixth only one of them found a minimum with the molecule whole. So a lower structure is missed in a few per cent or more. In 25 cases, 1.3 to 2 times the area moved the energy by 0.02 eV on average (1%), and 0.19 at most. On ten metallic faces two more held layers moved CO's and O's energies by 0.06 eV on average (2%), and by 0.13 at most.", "outcome": "No start stayed whole when DFT relaxed it, even one that began with no bond to the surface, so there is no value for the whole adsorbate. The rest is for the lowest product of those starts or of the same at other sites, which needn't be the lowest that there is.", "energy_of_that_product_eV": {"r²SCAN+rVV10": -13.94, "rev-vdW-DF2": -12.78, "vdW-DF2": -13.0}, "in_r²SCAN+rVV10": {"geometry": {"about": "A bond here is a distance within 0.4 Å of the sum of two covalent radii, or 0.3 Å with H.", "binding": "It is split into Cl (bonded to the surface's Mo) and 3 × F (bonded to the surface's Mo). Within the adsorbate 3 Cl–F bonds opened.", "bonds_to_the_surface": {"adsorbate Cl (which had bonds to 3 F) to surface Mo": {"ang": [2.5, 2.57, 2.58], "bond_index_ICOBI": [0.33, 0.29, 0.28]}, "adsorbate F (which had bonds to 1 Cl) to surface Mo": {"ang": [2.12, 2.12, 2.13, 2.27, 2.28, 2.29, 2.3, 2.31, 2.34], "bond_index_ICOBI": [0.27, 0.27, 0.26, 0.17, 0.17, 0.17, 0.17, 0.17, 0.15]}}, "height_of_its_lowest_F_over_the_outermost_Mo_ang": 1.46, "largest_move_in_the_slab_but_for_H_ang": {"Mo": 0.17}}, "rVV10's_term_within_the_whole_eV": -0.36, "bader_charges_e": {"net_on_the_adsorbate's_atoms": -2.89, "at_its_closest_bonds_before_and_after": {"adsorbate Cl (which had bonds to 3 F)": [1.31, -0.64], "adsorbate F (which had bonds to 1 Cl)": [-0.37, -0.75], "surface Mo": [-0.07, 0.17]}}, "dipole_of_the_free_adsorbate_debye": 0.57, "work_function_clean_and_covered_eV": [4.74, 4.68], "d_band_centre_of_the_clean_site_from_the_fermi_level_eV": {"Mo": -0.22}, "other_relaxed_structures": [{"binding": "It is split into Cl (bonded to the surface's Mo) and 3 × F (bonded to the surface's Mo). Within the adsorbate 3 Cl–F bonds opened.", "energy_from_the_same_zero_eV": -13.82}], "structure": {"about": "In Å, from the slab's nearest atom, with z along the outward normal.", "cell_ang": [[10.891, 0.0, 0.0], [-3.63, 10.268, 0.0], [0.0, 0.0, 28.0]], "adsorbate": ["Cl -1.58 6.86 1.91", "F 0.48 3.46 1.47", "F -1.24 0.91 1.45", "F 0.53 11.14 1.45"], "nearest_atoms_of_the_slab": ["Mo 0.00 0.00 0.00", "Mo 1.81 10.28 0.00", "Mo 1.73 2.62 -0.04", "Mo -1.14 2.71 0.05", "Mo 0.85 5.18 0.00", "Mo -1.08 10.39 -0.01", "Mo 0.74 12.93 0.02", "Mo -2.89 0.10 0.00", "Mo -2.91 7.83 0.03", "Mo -1.99 5.20 -0.01", "Mo -0.08 7.67 -0.03", "Mo -3.76 2.69 -0.07", "Mo -0.13 3.92 -2.14", "Mo -1.93 1.34 -2.15", "Mo -0.10 11.60 -2.16", "Mo 3.52 5.18 -0.04", "Mo -1.93 -2.54 -0.05"]}}, "as_the_other_functionals_relaxed_it": {"rev-vdW-DF2": {"lattice_longer_by_percent": 0.1, "bond_from_its_Cl_to_Mo_ang": 2.49}, "vdW-DF2": {"lattice_longer_by_percent": 2.7, "bond_from_its_Cl_to_Mo_ang": 2.58}}, "orbital_levels_from_the_vacuum_eV": {"about": "An empty level within 1.2 eV of the vacuum is left out.", "r²SCAN+rVV10": {"free_adsorbate": {"highest_filled": -8.42, "lowest_empty": -4.98}}}, "runs_below": "They are those on the slab with its adsorbate, and any that ran out of memory. The references' had like inputs, and are left out with their warnings. The first steps were stopped after six on purpose, which the DFT code can call a failure.", "run_times": ["relaxations with a learned potential, and not DFT (68 atoms): 26 s on one shared H100.", "search for poses with the learned potential PET-MAD-S 1.6.0 and D3 (68 atoms): 521 s on 16 vCPUs (Intel Xeon).", "r²SCAN+rVV10 first steps from several poses in the DFT code, 2 runs (68 atoms): 637 to 1,390 s each on 8 vCPUs (AMD EPYC).", "r²SCAN+rVV10 relaxation, 3 runs (68 atoms): 542 to 1,555 s each on 8 vCPUs (AMD EPYC, Intel Xeon).", "run in the DFT code that needed more memory, 2 runs: 310 to 596 s each on 8 vCPUs (AMD EPYC).", "r²SCAN+rVV10 single point (68 atoms): 435 s on 16 vCPUs (Intel Xeon).", "r²SCAN+rVV10 single point (68 atoms): 480 s on 8 vCPUs (AMD EPYC).", "rev-vdW-DF2 relaxation (68 atoms): 296 s on 8 vCPUs (AMD EPYC).", "rev-vdW-DF2 single point (68 atoms): 141 s on 8 vCPUs (AMD EPYC).", "vdW-DF2 relaxation (68 atoms): 320 s on 8 vCPUs (AMD EPYC).", "vdW-DF2 single point (68 atoms): 85 s on 16 vCPUs (AMD EPYC)."]}